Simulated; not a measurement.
{"formula": "CaSb2", "space_group": "P2_1/m", "property": "electric field gradients and quadrupole couplings", "method": {"name": "r²SCAN+rVV10", "program": "dft", "known_error": "In our tests on 74 crystals, 83 quadrupole couplings of various elements lay typically 10% from the measured ones, and within 25% four times in five, though small ones can be far off."}, "notes": ["The gradients are for atoms at rest. Vzz is the tensor's principal value of largest size. A coupling is the size of eQVzz/h, for the isotope's tabulated quadrupole moment Q (Stone, IAEA, INDC(NDS)-0833, 2021). A site's number counts its element's sites in the structure's order.", "Spin–orbit coupling is left out, which can move the gradients at and beside Sb. In our tests it moved some heavy elements' by next to nothing, and Bi's in Bi₂Se₃ by over half."], "caution": "Some of these results are doubtful; see the notes after them.", "values": {"sites": {"Ca": {"Vzz_1e21_V_per_m2": 0.97, "asymmetry": 0.16, "isotope": "43Ca", "quadrupole_coupling_size_MHz": 0.953, "highest_NQR_line_MHz": 0.204}, "Sb1": {"Vzz_1e21_V_per_m2": -43.9, "asymmetry": 0.16, "Vzz_axis": "at 89° to its shortest bond (to Sb)", "isotope": "121Sb", "quadrupole_coupling_size_MHz": 577, "highest_NQR_line_MHz": 172}, "Sb2": {"Vzz_1e21_V_per_m2": -35.8, "asymmetry": 0.12, "Vzz_axis": "at 88° to its shortest bond (to Sb)", "isotope": "121Sb", "quadrupole_coupling_size_MHz": 471, "highest_NQR_line_MHz": 141}}}, "structure": {"cell": {"a": 4.724, "b": 4.187, "c": 9.069, "beta": 106.37}, "sites": [["Ca", "2e", 0.0635, 0.25, 0.2148], ["Sb", "2e", 0.4825, 0.25, 0.8843], ["Sb", "2e", 0.7038, 0.25, 0.4824]], "relaxed_in": "r²SCAN+rVV10", "starting_structure": "a calculated one from the Materials Project"}, "ground_state": {"method": "r²SCAN+rVV10", "program": "dft", "energy_above_hull_meV_per_atom": 0, "magnetic_order": "none"}, "notes_on_the_results": {"notes": ["By Löwdin's projections, Sb1's p orbital along the axis of Vzz holds 1.53 electrons, and the two across it 1.02 each on average; Sb2's p orbital along the axis of Vzz holds 1.44 electrons, and the two across it 1.01 each on average. These counts move charge from anions to cations, so they compare only between sites with like neighbours, and to about 0.03 electron. In our tests such counts followed large changes of a gradient, but not always those of about 10%.", "At Ca, a coarser mesh of k-points may change the gradient by up to a quarter, or by 0.04 × 10²¹ V/m² where it is small."]}, "run_times": {"this_property": ["r²SCAN+rVV10 single point with electric field gradients, 2 runs (6 atoms): 12 s (1,092 k-points) and 20 s (2,380 k-points) on 16 vCPUs (AMD EPYC).", "r²SCAN+rVV10 single point (6 atoms, 528 k-points): 10 s on 16 vCPUs (AMD EPYC).", "Together these used 11 vCPU-minutes."]}}